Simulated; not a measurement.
{"formula": "Cs4PtAs2", "space_group": "R-3m", "property": "magnetic ground state among collinear orders", "method": {"name": "r²SCAN+rVV10", "program": "dft", "known_error": "On insulators without a U in our tests, it told rightly whether a magnet has a net moment or is an antiferromagnet in 124 of 135, missed measured ordered moments by 0.4 μB on average, and gave an order to 9 of 22 that really have none. Its competing phases and elements may have used any of our builds. Put on one zero, their energies agreed within 0.13 meV per atom in nine of ten, but about one magnetic run in fifty ended in another state."}, "notes": ["The moments are spins alone, and a site's is that within a sphere whose radius is about 0.4 of its atom's shortest bond.", "The values with spin–orbit coupling rest on a further run, with no atom moved and the spins started along c. All the others leave it out.", "Without a U, the gap in r²SCAN+rVV10 of a compound with moments on an open d shell can be several times too narrow.", "With spin–orbit coupling a gap in r²SCAN+rVV10 is usually too narrow, so it needn't be nearer the real one than the gap without.", "The magnetic orders were compared without spin–orbit coupling, which is strong on Pt, and can change which is lowest."], "caution": "Some of these results are doubtful; see the notes after them.", "values": {"magnetic_order": "antiferromagnetic", "kind_of_order_is_decided_in_this_method": true, "net_moment_μB_per_formula_unit": 0.0, "site_moments_μB": {"Pt": [0.49, -0.49], "As": [0.19, -0.19]}, "with_spin_orbit": {"sizes_of_spin_moments_μB": {"Pt": 0.47, "As": 0.18}}, "without_it_on_the_same_k_points": {"sizes_of_spin_moments_μB": {"Pt": 0.49, "As": 0.19}}, "list_of_orders": [{"order": "the ground state's order (spins opposed in 2/3 of the Pt–Pt pairs at 6.10 Å and 2/3 at 10.09 Å)", "energy_meV_per_magnetic_atom": -22}, {"order": "spins opposed in 2/3 of the Pt–Pt pairs at 6.10 Å and 1/3 at 10.09 Å", "energy_meV_per_magnetic_atom": -19.9}, {"order": "spins opposed in none of the Pt–Pt pairs at 6.10 Å and all at 10.09 Å", "energy_meV_per_magnetic_atom": -6.3}, {"order": "parallel spins", "energy_meV_per_magnetic_atom": 0}]}, "structure": {"cell": {"a": 6.095, "c": 28.328}, "sites": [["Cs", "6c", 0, 0, 0.2112], ["Cs", "6c", 0, 0, 0.368], ["Pt", "3a", 0, 0, 0], ["As", "6c", 0, 0, 0.0828]], "relaxed_in": "r²SCAN+rVV10", "starting_structure": "a calculated one from the Open Quantum Materials Database"}, "ground_state": {"method": "r²SCAN+rVV10", "program": "dft", "energy_above_hull_meV_per_atom": 4}, "notes_on_the_results": {"notes": ["By their coarse meshes of k-points, the list's energies can be several meV off.", "Spins are opposed in 2/3 of the Pt–Pt pairs at 6.10 Å. The spins form alternating (012) layers, 4.9 Å apart. With its spins parallel, the net moment is 2.00 μB per formula unit, which counts the spin outside the spheres too.", "This is the lowest state found from five collinear starts. The list's distances and energies, per Pt, are from rougher runs with fewer k-points, on the structure relaxed from parallel spins. With the two compared states relaxed and with the full k-points, this state lies 22 meV per Pt below parallel spins. The list leaves out the state without moments, which lies at +217.", "By our own fit to the orders' energies, the Pt–Pt pairs at 6.10 Å favour opposed spins, yet this order has 1/3 of them parallel. So a non-collinear order, which this search leaves out, is likely to be lower."]}}